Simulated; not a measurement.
{"formula": "Ti6Pt5Zn", "space_group": "C2/m", "property": "Bader charges", "method": {"name": "r²SCAN, with Bader's analysis of the density", "program": "our DFT code", "known_error": "In our tests on over 100 crystals, our DFT code's and VASP's mean charges of an element differed by 0.01 e in the median, and by about 0.3 e at most, in perchlorates, where our DFT code's match a calculation with all the electrons."}, "notes": ["Sites are numbered by element in the order of the structure's list, and are given only where an element's atoms differ by 0.05 e or more.", "A Bader charge is not an oxidation state: in a salt it's usually smaller, and in an alloy it also counts how the atoms share the space.", "Our own script averages the atoms' charges, and gives any maximum of the density on a bond between two like atoms of a non-metal or metalloid to those atoms.", "Electrons between the atoms, as in an electride, count as an atom's unless the density has a maximum there.", "The values leave out spin–orbit coupling.", "The remaining notes are on the crystal's structure and ground state.", "r²SCAN can give a metal moments that are too large, or that the real one lacks, and can choose the wrong order."], "structure": {"cell": {"a": 13.692, "b": 5.615, "c": 4.798, "beta": 91.35}, "sites": [["Ti", "4g", 0, 0.2482, 0], ["Ti", "8j", 0.1687, 0.2493, 0.6664], ["Pt", "2c", 0, 0, 0.5], ["Pt", "4i", 0.1648, 0, 0.168], ["Pt", "4i", 0.3364, 0, 0.8371], ["Zn", "2d", 0, 0.5, 0.5]], "relaxed_in": "r²SCAN", "starting_structure": "a calculated one from the Alexandria database"}, "values": {"mean_charges_e": {"Ti": 1.35, "Pt": -1.54, "Zn": -0.39}, "charges_of_unlike_sites_e": {"Pt1": -1.65, "Pt2": -1.43, "Pt3": -1.6}, "mean_basin_volumes_Å3": {"Ti": 10.1, "Pt": 21.7, "Zn": 15.2}}, "ground_state": {"method": "r²SCAN", "program": "our DFT code", "energy_above_hull_meV_per_atom": 36, "magnetic_order": "antiferromagnetic"}, "run_times": {"this_property": ["Our DFT code, r²SCAN single point with Bader charges (24 atoms, 288 k-points, spin-polarised): 76 s on 16 vCPUs (AMD EPYC)."]}}